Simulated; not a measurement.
{"material": "amorphous Ge₅₀As₁₇Se₂₄Te₉", "nominal_atomic_percent": {"As": 17.0, "Ge": 50.0, "Se": 24.0, "Te": 9.0}, "how_its_cells_were_made": "A learned potential (a NEP) cooled 6 melts of about 100 atoms (starting temperature 1200 K) at 0.7 K/ps, under 0.3 GPa, and another, PET-MAD, annealed them. VASP, in r²SCAN+rVV10 without spin, then relaxed each glass's atoms and volume at 0 K. The melts were cooled under a load, which was chosen to bring six trial glasses near their measured densities. So fast a quench leaves more disorder than a real glass has, and the composition may really crystallise or unmix.", "cell": "Number 4 of 6. One cell's values scatter about the glass's.", "atoms_in_the_cell": {"As": 18, "Ge": 52, "Se": 25, "Te": 9}, "structure": {"method": "A learned potential's quench, last relaxed in r²SCAN+rVV10 by our DFT code.", "cubic_cell_side_angstrom": 14.107, "positions_angstrom": {"As": [[3.09, 3.05, 10.28], [10.81, 7.54, 1.46], [12.45, 1.42, 10.81], [7.98, 14.02, 8.43], [5.65, 0.35, 5.1], [8.14, 0.48, 2.55], [10.82, 13.83, 13.06], [4.84, 8.7, 1.09], [0.38, 0.06, 11.13], [0.39, 5.07, 11.86], [2.27, 12.38, 13.68], [8.94, 6.32, 2.59], [6.65, 4.02, 8.72], [7.71, 8.42, 3.04], [9.22, 3.45, 0.49], [1.08, 8.53, 13.52], [13.85, 2.01, 0.44], [2.59, 6.4, 8.82]], "Ge": [[2.17, 0.47, 4.72], [5.21, 2.39, 3.71], [1.13, 4.42, 9.52], [12.96, 8.49, 4.35], [0.69, 8.08, 1.87], [7.45, 3.4, 6.48], [10.01, 0.34, 5.12], [1.57, 0.8, 13.28], [3.73, 2.71, 13.14], [2.46, 0.69, 9.94], [3.51, 8.44, 13.18], [4.52, 13.59, 10.68], [7.71, 9.98, 7.88], [0.46, 7.15, 7.82], [5.14, 2.23, 1.18], [7.37, 1.88, 9.75], [9.85, 7.81, 13.3], [8.97, 1.43, 13.17], [2.87, 9.2, 2.47], [6.16, 12.4, 0.22], [13.43, 13.5, 6.61], [4.4, 3.17, 8.18], [6.04, 11.3, 5.14], [13.14, 12.87, 2.37], [0.8, 2.86, 7.03], [12.78, 2.29, 8.44], [10.37, 6.22, 4.6], [12.38, 10.54, 7.81], [2.78, 11.77, 1.91], [9.61, 9.94, 3.95], [11.14, 4.42, 13.45], [4.8, 6.27, 2.11], [13.6, 5.07, 6.86], [11.95, 0.51, 1.02], [13.06, 11.93, 11.25], [0.37, 10.89, 13.17], [10.13, 1.88, 2.1], [7.78, 0.98, 6.19], [13.62, 8.18, 9.91], [4.42, 11.98, 12.54], [9.93, 9.81, 10.32], [6.96, 0.68, 0.33], [5.68, 13.28, 8.54], [6.21, 8.73, 4.99], [4.5, 0.85, 7.2], [7.38, 9.6, 10.65], [13.04, 3.14, 12.51], [9.69, 4.28, 5.95], [7.97, 10.77, 1.03], [9.33, 11.74, 13.27], [2.4, 4.89, 13.33], [13.27, 7.32, 12.31]], "Se": [[3.77, 6.4, 12.01], [7.77, 11.95, 11.37], [10.44, 6.03, 11.8], [5.35, 11.05, 7.66], [4.19, 9.89, 11.39], [2.83, 2.72, 4.0], [1.34, 13.69, 2.46], [13.23, 10.81, 1.17], [2.31, 14.07, 7.66], [11.39, 8.37, 8.92], [11.04, 9.86, 12.57], [5.86, 1.27, 11.51], [13.95, 1.31, 5.08], [0.23, 10.52, 9.55], [4.86, 12.9, 2.21], [9.18, 2.64, 11.09], [0.47, 8.89, 6.19], [11.29, 0.54, 7.39], [8.48, 11.31, 5.76], [10.81, 2.66, 4.41], [6.36, 4.37, 4.59], [10.63, 8.31, 5.68], [9.27, 12.45, 2.44], [12.3, 5.72, 0.99], [6.91, 7.81, 7.09]], "Te": [[10.68, 12.06, 9.32], [12.54, 11.85, 4.67], [11.27, 4.52, 8.13], [13.0, 5.69, 4.36], [2.13, 5.7, 1.71], [5.86, 4.55, 0.09], [3.63, 8.16, 4.75], [3.32, 5.07, 6.68], [7.36, 8.22, 13.03]]}}, "density": {"method": "The volume that VASP's r²SCAN+rVV10 gave after the learned potential's quench.", "known_error": "It was about 4% under the measured density in 32 chalcogenide glasses and films.", "g_per_cm3": 4.88}, "thermal_conductivity": {"method": "Calculated by the harmonic theory of Allen and Feldman, in r²SCAN+rVV10 without spin, by our plane-wave PAW DFT code. That relaxed the cell's atoms again at its volume, to 0.003 eV/Å, and found its force constants by perturbation theory, at 300 eV and Γ. They were interpolated to 4×4×4 wavevectors, with the long-ranged forces of the Born charges. A mode's diffusivity sums its couplings to the others by the heat flux, and we gave that sum's delta function a Gaussian's standard deviation of 0.44 meV, which is four spacings of the lower half of the modes. The modes have Bose–Einstein statistics, and the structure is frozen at every temperature. Anharmonicity, the long free paths of sound waves, any electrons' heat and a film's interfaces are left out.", "known_error": "It usually reads low, and it failed its check on changes. For about 35 chalcogenide glasses and films at room temperature, it gave a median of about 0.75 of the measured value, and 0.6 to 1.15 for eight in ten. Most bulk selenides read about 0.7, as did Ge₂Sb₂Te₅, the best-measured film, while one laboratory's films and two Te-rich glasses mostly read high. It followed the changes among bulk Ge–Ga–Se glasses, but among like tellurides it did worse than assuming none. Other temperatures are unchecked, and many such glasses soften or crystallise below 600 K.", "at_300_k_w_per_m_k": 0.198, "along_x_y_and_z_at_300_k_w_per_m_k": [0.193, 0.193, 0.209], "by_temperature_w_per_m_k": {"100 K": 0.174, "150 K": 0.188, "200 K": 0.194, "250 K": 0.197, "300 K": 0.198, "400 K": 0.2, "500 K": 0.201, "600 K": 0.201}}, "dielectric_response": {"method": "Perturbation theory in r²SCAN+rVV10 by our DFT code, on one shifted k-point, with the ions' part from the harmonic modes at Γ. One soft mode can dominate that part in a cell.", "known_error": "These weren't checked against measurements, and defect levels in a quenched cell's gap can inflate them. In 99 chalcogenide cells the electronic constant was a median 6% above that of a method in VASP, and the static one 9%. In this cell, the program warned that the k-points may be too few for this response.", "electronic_dielectric_constant": 15.8, "static_dielectric_constant": 23.3, "mean_born_charges_e": {"As": -0.95, "Ge": 1.63, "Se": -2.11, "Te": -1.64}}, "run_times": ["r²SCAN+rVV10 relaxation, perturbation theory with a field and Allen–Feldman sums in our DFT code (104 atoms): 1,061 s on 16 vCPUs (AMD EPYC)."]}